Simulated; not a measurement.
{"material": "amorphous SiO₂/largely crystalline HfO₂ with an oxide layer of 50% Bi and 50% Sn, at 3.6×10¹⁴ cations/cm²", "family": "thinner and thicker dipole layers between amorphous silica and largely crystalline hafnia", "design": {"dopant": "Bi", "codopant": "Sn", "share": 50, "cations": 4}, "added_cations_1e14_per_cm2": {"Bi": 1.81, "Sn": 1.81}, "method": "Learned potentials made this structure. NEP89 quenched the two films, and PET-MAD relaxed them, and then, with every mass set to 25 u, melted the middle of the stack at 5000 K, held it at 3200 K for 4.5 ps, cooled it to 1400 K in 9 ps and then to 100 K, and relaxed it. r²SCAN at 500 eV (PAW, Γ point, dipole correction) then relaxed it for up to 12 steps, towards 0.12 eV/Å. Atoms tagged 0 stayed where the potentials put them, and those tagged 2 moved as one body. The undoped stacks' and crystalline oxides' values were calculated beforehand in the DFT code, with the same PAW files. A threshold shift is the vacuum step of a blank, which is the same stack with a layer of HfO₂, less this stack's. The blank's layer has as many cations as this one. What HSE06 adds to the blank is taken from a blank with eight. No cell was tested for whether bonds still join the silica to the hafnia.", "check_against_measurements": "At this dose the method failed its check. With La, Al and Y, mean shifts from the blank were 0.165 V off, where predicting no shift gives 0.166, though the three came out in the measured order. From the stack with no layer, which wasn't the check's zero, they were 0.05 V off. The measured values were interpolated or scaled from other doses, and the other elements and quantities are unchecked at this one. No measured shift was compared for Bi. No measured shift was compared for Sn.", "limits": "There is no silicon channel, gate metal or fixed charge, and the layer was put at the interface by hand. The potentials have no explicit long-range electrostatics. PET-MAD's energies favour large dipoles more than r²SCAN's do, so it probably exaggerates differences between layers. The slab's free faces can set its gap. The melt's height is fixed by an assumed volume for each oxide, which the added thickness mostly repeats.", "note": "This is one small glass. Its step scatters from glass to glass by 0.6 to 1.2 V, depending on the layer, so only the mean of many is a prediction. A state's shares are as the DFT code divides it among the atoms, and another division would give other shares.", "zero_of_the_shifts": "The blank only adds HfO₂ to HfO₂, which should shift nothing, yet its vacuum step lies 0.21 ± 0.05 V from that of the stack with no layer, for an unknown cause. So the zero of these shifts is unsure by about that much, and those from the blank were mostly more negative than the measured ones. This layer's mean shift is negative from the blank and positive from the stack with no layer, so the calculation doesn't show which way it moves a threshold.", "threshold_shift_of_all_cells_V": {"mean": -0.192, "standard_error": 0.061, "cells": 123, "mean_from_the_stack_with_no_layer": 0.01}, "r2SCAN": {"vacuum_step_hafnia_less_silica_eV": -2.285, "slab_gap_eV": 3.8, "highest_filled_state_shares": {"Si": 0.03, "O": 0.95, "Hf": 0.01, "Sn": 0.0, "Bi": 0.0}, "lowest_empty_state_shares": {"Si": 0.02, "O": 0.53, "Hf": 0.1, "Sn": 0.17, "Bi": 0.19}, "threshold_shift_V": 0.07, "largest_force_left_eV_per_angstrom": 0.299, "dopants": {"Bi": {"effective_coordination_number": 4.63, "oxygen_bond_angstrom": 2.321, "share_of_its_oxygens_on_Si": 0.4, "share_of_its_oxygens_on_Hf": 0.8}, "Sn": {"effective_coordination_number": 4.99, "oxygen_bond_angstrom": 2.037, "share_of_its_oxygens_on_Si": 0.2, "share_of_its_oxygens_on_Hf": 0.9}}, "Si_O_Si_bridges": 41, "oxygens_on_one_Si": 14, "O_O_bonds": 0}, "structure_from_the_learned_potentials": {"cell_angstrom": [10.5, 10.5, 28.0], "elements": "Si O Si Si Si O O Si O O Si O O O O O Si O Si O O O O Si O Si Si O O O O Si O O O Si Si Si O O O Si Si Si Si O Si O O O O O O Si O O Si O O O O O O O O O Si O O Si O O Hf Hf O O O O Hf O Hf O O O O O O O Hf O O O O Hf Hf O O O Hf Hf O O Hf Hf O O O Hf O O O O O O O Hf Hf O Hf O O O O O O O O Hf O Hf O Hf Hf O O Hf O Hf O Hf O Hf Hf O Sn Bi O O Sn O O Bi O O O", "tags": "00010100000110000111010101100011010000111011011010101100001101001110101121222121112211121121222212212221221122112221221111221112121121122122111111111111111", "positions_angstrom": [[4.517, 4.554, 6.214], [3.075, 4.313, 6.907], [4.161, 9.939, 6.231], [10.356, 7.293, 11.801], [8.043, 7.101, 6.296], [4.306, 0.867, 10.217], [4.951, 3.144, 5.557], [3.866, 0.668, 8.712], [1.1, 3.578, 8.574], [8.564, 9.489, 8.662], [5.426, 1.963, 6.574], [7.638, 9.69, 11.143], [8.935, 1.769, 12.434], [9.339, 2.092, 8.302], [1.422, 2.11, 6.466], [8.844, 5.83, 5.7], [1.598, 0.598, 7.047], [5.545, 8.346, 10.986], [4.051, 0.43, 11.73], [9.566, 7.853, 10.49], [9.036, 8.365, 6.358], [7.843, 4.139, 12.09], [6.899, 2.22, 7.14], [0.994, 4.882, 12.811], [2.257, 0.732, 8.526], [5.07, 6.792, 11.009], [8.971, 9.365, 10.303], [7.51, 6.721, 7.794], [4.508, 1.939, 7.928], [8.569, 0.456, 6.405], [5.554, 10.328, 18.164], [2.784, 8.115, 12.109], [5.689, 4.797, 7.32], [1.787, 6.828, 16.992], [2.621, 10.382, 6.011], [6.006, 6.187, 8.093], [9.541, 4.578, 6.415], [8.461, 1.982, 6.921], [3.43, 6.988, 11.127], [5.586, 6.086, 9.638], [10.025, 10.264, 11.272], [9.264, 9.726, 7.195], [3.333, 3.098, 13.126], [6.536, 1.846, 15.698], [1.624, 3.633, 7.021], [0.373, 0.785, 13.934], [9.717, 0.397, 12.774], [5.227, 0.574, 5.759], [5.687, 6.044, 12.256], [0.638, 4.596, 6.156], [0.433, 5.792, 11.596], [5.017, 7.252, 7.372], [8.86, 10.002, 13.859], [6.349, 9.284, 12.017], [9.304, 4.631, 8.049], [4.519, 5.859, 5.223], [5.155, 7.275, 5.746], [0.322, 10.137, 7.24], [6.591, 8.549, 13.429], [5.491, 0.118, 12.371], [6.736, 7.377, 5.362], [2.845, 2.917, 14.697], [4.384, 8.617, 5.324], [4.37, 9.854, 7.87], [1.38, 5.727, 14.164], [9.811, 3.418, 10.521], [9.185, 3.304, 12.018], [8.979, 3.137, 5.899], [2.253, 4.004, 12.33], [10.008, 3.449, 8.934], [3.113, 9.64, 11.724], [10.263, 3.86, 13.153], [3.648, 2.826, 21.257], [2.113, 5.794, 18.743], [8.892, 1.415, 20.772], [3.65, 1.453, 22.732], [1.901, 3.943, 20.955], [3.64, 2.609, 19.11], [0.15, 2.829, 21.252], [7.162, 2.385, 19.145], [5.378, 1.648, 18.688], [9.068, 6.607, 17.463], [5.397, 1.415, 20.771], [3.646, 6.713, 22.702], [0.861, 9.628, 16.154], [0.253, 8.21, 18.989], [3.348, 8.897, 16.183], [1.903, 9.2, 20.943], [5.498, 6.596, 18.566], [0.161, 1.77, 16.649], [7.149, 4.274, 22.776], [9.352, 10.41, 17.978], [3.645, 4.271, 22.777], [0.152, 8.083, 21.223], [5.397, 5.421, 22.341], [8.897, 3.94, 20.96], [4.025, 5.143, 18.137], [3.655, 9.509, 22.761], [8.902, 0.159, 22.349], [8.039, 7.727, 14.418], [5.397, 3.941, 20.965], [0.151, 4.274, 22.77], [7.152, 8.08, 21.228], [3.714, 3.668, 16.546], [0.148, 6.713, 22.695], [5.394, 6.668, 20.749], [6.811, 2.926, 14.592], [9.604, 0.064, 15.734], [5.406, 9.198, 20.946], [1.901, 6.673, 20.745], [7.364, 5.935, 14.634], [5.769, 7.548, 16.782], [7.146, 1.455, 22.733], [0.153, 9.511, 22.761], [0.151, 1.454, 22.722], [8.946, 1.797, 18.381], [3.653, 8.081, 21.225], [7.146, 6.714, 22.704], [1.883, 1.75, 18.474], [0.317, 5.218, 19.19], [9.002, 3.729, 17.551], [5.669, 0.464, 15.334], [8.893, 6.67, 20.746], [7.155, 9.51, 22.767], [6.845, 5.251, 18.843], [7.944, 1.356, 16.405], [0.136, 2.45, 19.208], [1.9, 5.421, 22.334], [3.303, 7.864, 13.627], [7.146, 2.827, 21.258], [5.556, 2.627, 16.853], [6.475, 4.613, 13.4], [8.898, 5.421, 22.336], [8.474, 8.845, 16.142], [3.995, 5.269, 15.387], [5.404, 0.159, 22.35], [1.905, 1.417, 20.77], [8.853, 5.298, 18.848], [8.901, 9.198, 20.944], [1.904, 0.159, 22.347], [1.84, 3.974, 17.361], [8.846, 8.437, 18.161], [2.788, 6.747, 15.147], [7.147, 8.023, 19.126], [1.897, 8.732, 17.782], [2.399, 0.52, 14.99], [1.179, 8.152, 12.112], [3.429, 7.644, 18.989], [5.26, 9.392, 16.481], [3.234, 1.54, 12.586], [9.404, 7.335, 13.094], [0.028, 3.817, 16.089], [3.055, 1.612, 16.783], [2.255, 10.404, 18.634], [4.795, 3.61, 12.965]]}, "structure_after_r2SCAN": {"cell_angstrom": [10.5, 10.5, 28.0], "elements": "Si O Si Si Si O O Si O O Si O O O O O Si O Si O O O O Si O Si Si O O O O Si O O O Si Si Si O O O Si Si Si Si O Si O O O O O O Si O O Si O O O O O O O O O Si O O Si O O Hf Hf O O O O Hf O Hf O O O O O O O Hf O O O O Hf Hf O O O Hf Hf O O Hf Hf O O O Hf O O O O O O O Hf Hf O Hf O O O O O O O O Hf O Hf O Hf Hf O O Hf O Hf O Hf O Hf Hf O Sn Bi O O Sn O O Bi O O O", "tags": "00010100000110000111010101100011010000111011011010101100001101001110101121222121112211121121222212212221221122112221221111221112121121122122111111111111111", "positions_angstrom": [[4.517, 4.554, 6.214], [3.075, 4.313, 6.907], [4.161, 9.939, 6.231], [10.177, 7.159, 11.774], [8.043, 7.101, 6.296], [4.439, 0.841, 10.185], [4.951, 3.144, 5.557], [3.866, 0.668, 8.712], [1.1, 3.578, 8.574], [8.564, 9.489, 8.662], [5.426, 1.963, 6.574], [7.45, 9.531, 11.187], [8.925, 1.763, 12.285], [9.339, 2.092, 8.302], [1.422, 2.11, 6.466], [8.844, 5.83, 5.7], [1.598, 0.598, 7.047], [5.515, 7.994, 11.177], [3.929, 0.164, 11.534], [9.277, 7.732, 10.554], [9.036, 8.365, 6.358], [7.72, 4.12, 11.838], [6.899, 2.22, 7.14], [1.008, 4.742, 12.446], [2.257, 0.732, 8.526], [4.837, 6.56, 10.935], [8.778, 9.264, 10.28], [7.51, 6.721, 7.794], [4.508, 1.939, 7.928], [8.569, 0.456, 6.405], [5.816, 9.875, 17.465], [2.579, 8.011, 11.718], [5.689, 4.797, 7.32], [2.108, 6.428, 16.376], [2.621, 10.382, 6.011], [6.006, 6.187, 8.093], [9.541, 4.578, 6.415], [8.461, 1.982, 6.921], [3.214, 6.852, 10.763], [5.575, 5.973, 9.624], [9.881, 10.23, 11.023], [9.264, 9.726, 7.195], [3.117, 2.769, 12.795], [6.769, 1.575, 15.198], [1.624, 3.633, 7.021], [0.42, 0.563, 13.599], [9.666, 0.355, 12.515], [5.227, 0.574, 5.759], [5.077, 5.68, 12.241], [0.638, 4.596, 6.156], [0.372, 5.742, 11.356], [5.017, 7.252, 7.372], [8.772, 9.968, 13.536], [6.265, 9.002, 12.166], [9.304, 4.631, 8.049], [4.519, 5.859, 5.223], [5.155, 7.275, 5.746], [0.322, 10.137, 7.24], [6.563, 8.292, 13.654], [5.183, -0.3, 12.429], [6.736, 7.377, 5.362], [2.6, 2.795, 14.364], [4.384, 8.617, 5.324], [4.37, 9.854, 7.87], [1.652, 5.528, 13.722], [9.837, 3.424, 10.496], [9.078, 3.302, 11.904], [8.979, 3.137, 5.899], [2.123, 3.704, 11.901], [10.008, 3.449, 8.934], [2.966, 9.452, 11.115], [10.208, 3.884, 12.991], [3.829, 2.438, 20.638], [2.32, 5.397, 18.161], [9.072, 1.027, 20.153], [3.831, 1.066, 22.113], [2.082, 3.556, 20.336], [3.848, 2.214, 18.526], [0.33, 2.441, 20.634], [7.294, 1.988, 18.552], [5.532, 1.163, 18.059], [9.073, 6.435, 16.574], [5.578, 1.027, 20.152], [3.827, 6.326, 22.084], [0.988, 9.163, 15.655], [0.447, 7.819, 18.36], [3.696, 8.508, 15.65], [2.084, 8.813, 20.324], [5.71, 6.236, 17.958], [0.496, 1.367, 16.17], [7.33, 3.886, 22.157], [9.56, 10.154, 17.55], [3.826, 3.884, 22.159], [0.333, 7.696, 20.605], [5.578, 5.034, 21.722], [9.078, 3.553, 20.342], [4.267, 4.787, 17.569], [3.835, 9.122, 22.143], [9.082, -0.229, 21.73], [8.002, 7.03, 14.621], [5.577, 3.554, 20.346], [0.332, 3.886, 22.151], [7.332, 7.692, 20.609], [3.964, 3.33, 16.045], [0.329, 6.326, 22.076], [5.575, 6.281, 20.13], [6.947, 2.597, 14.037], [9.727, -0.223, 15.28], [5.587, 8.81, 20.327], [2.082, 6.286, 20.126], [7.226, 5.329, 14.442], [6.121, 7.137, 16.145], [7.327, 1.068, 22.114], [0.334, 9.124, 22.143], [0.332, 1.067, 22.104], [9.111, 1.551, 17.851], [3.834, 7.693, 20.606], [7.327, 6.326, 22.085], [2.07, 1.389, 17.896], [0.452, 4.991, 18.452], [9.228, 3.435, 16.926], [5.92, 0.245, 14.833], [9.074, 6.282, 20.127], [7.336, 9.123, 22.148], [7.059, 4.909, 18.239], [8.203, 1.151, 15.903], [0.345, 2.163, 18.622], [2.081, 5.034, 21.715], [3.252, 7.862, 13.191], [7.327, 2.44, 20.64], [5.806, 2.35, 16.355], [6.217, 4.254, 13.108], [9.079, 5.034, 21.717], [8.389, 8.756, 15.816], [4.329, 4.883, 14.828], [5.585, -0.228, 21.731], [2.085, 1.03, 20.151], [9.024, 5.063, 18.025], [9.082, 8.811, 20.325], [2.085, -0.228, 21.728], [2.114, 3.575, 16.943], [9.038, 8.236, 17.678], [3.175, 6.469, 14.587], [7.348, 7.642, 18.535], [2.157, 8.32, 17.207], [2.499, 0.01, 14.611], [0.984, 8.094, 11.969], [3.636, 7.277, 18.407], [5.691, 9.009, 15.683], [2.953, 1.182, 12.358], [9.329, 7.03, 13.15], [0.452, 3.398, 15.479], [3.378, 1.248, 16.234], [2.448, 10.031, 17.991], [4.657, 3.034, 12.676]]}, "run_times": ["melt and quench of 2 cells with the learned potential PET-MAD, 64 runs (155 atoms): 1,879 to 5,284 s each on 4 vCPUs (AMD EPYC, Intel Xeon).", "r²SCAN relaxation, 128 runs (155 atoms): 81 to 1,087 s each on 16 vCPUs (AMD EPYC, Intel Xeon).", "HSE06 single point, 4 runs (155 atoms): 502 to 830 s each on 16 vCPUs (AMD EPYC, Intel Xeon)."]}